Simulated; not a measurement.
{"formula": "RbSrScCl6", "space_group": "P-31c", "property": "electric field gradients and quadrupole couplings", "method": {"name": "r²SCAN+rVV10", "program": "dft", "known_error": "In our tests on 74 crystals, 83 quadrupole couplings of various elements lay typically 10% from the measured ones, and within 25% four times in five, though small ones can be far off."}, "notes": ["The gradients are for atoms at rest. Vzz is the tensor's principal value of largest size. A coupling is the size of eQVzz/h, for the isotope's tabulated quadrupole moment Q (Stone, IAEA, INDC(NDS)-0833, 2021).", "The remaining notes are on the crystal's structure and ground state.", "The gap of a halide in r²SCAN+rVV10 is typically 25 to 35% too narrow, by our tests."], "values": {"sites": {"Rb": {"Vzz_1e21_V_per_m2": 0.198, "asymmetry": 0.0, "isotope": "87Rb", "quadrupole_coupling_size_MHz": 0.638, "highest_NQR_line_MHz": 0.319}, "Sr": {"Vzz_1e21_V_per_m2": 3.22, "asymmetry": 0.0, "isotope": "87Sr", "quadrupole_coupling_size_MHz": 23.7, "highest_NQR_line_MHz": 3.96}, "Sc": {"Vzz_1e21_V_per_m2": -0.173, "asymmetry": 0.0, "isotope": "45Sc", "quadrupole_coupling_size_MHz": 0.919, "highest_NQR_line_MHz": 0.197}, "Cl": {"Vzz_1e21_V_per_m2": 4.88, "asymmetry": 0.52, "Vzz_axis": "towards a neighbouring Sc", "isotope": "35Cl", "quadrupole_coupling_size_MHz": 9.63, "highest_NQR_line_MHz": 5.02}}}, "structure": {"cell": {"a": 7.149, "c": 13.051}, "sites": [["Rb", "2b", 0, 0, 0], ["Sr", "2c", "1/3", "2/3", 0.25], ["Sc", "2d", "2/3", "1/3", 0.25], ["Cl", "12i", 0.0401, 0.3925, 0.6386]], "relaxed_in": "r²SCAN+rVV10", "starting_structure": "a calculated one from the Alexandria database"}, "ground_state": {"method": "r²SCAN+rVV10", "program": "dft", "energy_above_hull_meV_per_atom": 51, "magnetic_order": "none"}, "notes_on_the_results": {"notes": ["By Löwdin's projections, Cl's p orbital along the axis of Vzz holds 1.79 electrons, and the two across it 1.88 each on average. These counts move charge from anions to cations, so they compare only between sites with like neighbours, and to about 0.03 electron. In our tests an imbalance of under 0.2 electron followed the gradient poorly."]}, "run_times": {"this_property": ["r²SCAN+rVV10 single point with electric field gradients (18 atoms, 75 k-points): 5 s on 16 vCPUs (AMD EPYC).", "r²SCAN+rVV10 single point (18 atoms, 75 k-points): 6 s on 16 vCPUs (AMD EPYC).", "Together these used 2.9 vCPU-minutes."]}}